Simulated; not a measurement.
{"formula": "Nb4Pd4Pt3", "space_group": "C2/m", "property": "Bader charges", "method": {"name": "r²SCAN, with Bader's analysis of the density", "program": "our DFT code", "known_error": "In our tests on over 100 crystals, our DFT code's and VASP's mean charges of an element differed by 0.01 e in the median, and by about 0.3 e at most, in perchlorates, where our DFT code's match a calculation with all the electrons."}, "notes": ["Sites are numbered by element in the order of the structure's list, and are given only where an element's atoms differ by 0.05 e or more.", "A Bader charge is not an oxidation state: in a salt it's usually smaller, and in an alloy it also counts how the atoms share the space.", "Our own script averages the atoms' charges, and gives any maximum of the density on a bond between two like atoms of a non-metal or metalloid to those atoms.", "Electrons between the atoms, as in an electride, count as an atom's unless the density has a maximum there.", "The values leave out spin–orbit coupling."], "structure": {"cell": {"a": 28.389, "b": 4.438, "c": 2.774, "beta": 94.03}, "sites": [["Nb", "4i", 0.1784, 0, 0.7034], ["Nb", "4i", 0.4457, 0, 0.3762], ["Pd", "4i", 0.0921, 0, 0.147], ["Pd", "4i", 0.2656, 0, 0.2613], ["Pt", "2a", 0, 0, 0], ["Pt", "4i", 0.3549, 0, 0.8244]], "relaxed_in": "r²SCAN", "starting_structure": "a calculated one from the Alexandria database"}, "values": {"mean_charges_e": {"Nb": 1.25, "Pd": -0.51, "Pt": -0.99}, "charges_of_unlike_sites_e": {"Nb1": 1.31, "Nb2": 1.2, "Pd1": -0.58, "Pd2": -0.44, "Pt1": -1.05, "Pt2": -0.96}, "mean_basin_volumes_Å3": {"Nb": 13.5, "Pd": 15.8, "Pt": 19.0}}, "ground_state": {"method": "r²SCAN", "program": "our DFT code", "energy_above_hull_meV_per_atom": 94, "magnetic_order": "none"}, "run_times": {"this_property": ["Our DFT code, r²SCAN single point with Bader charges (11 atoms, 540 k-points): 27 s on 16 vCPUs (Intel Xeon)."]}}